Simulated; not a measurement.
{"formula": "SrPbO3", "space_group": "Pnma", "property": "the gap in a hybrid made for molecules, with unscreened exchange at long range", "method": {"name": "a long-range corrected hybrid, starting from the crystal as relaxed in r²SCAN", "program": "dft", "settings": {"hybrid": "CAM-B3LYP"}, "run_in": "CAM-B3LYP", "as_run": ["The DFT code calculated the crystal as relaxed in r²SCAN, with no atom moved, in CAM-B3LYP, which has 19% exact exchange at short range and 65% at long range, with parameters fitted to molecules."], "in_general": "CAM-B3LYP (Yanai et al., 2004) and LC-ωPBE (Vydrov and Scuseria, 2006) lack a crystal's screening. Spin–orbit coupling and zero-point motion are left out. Allowing for those, in our tests CAM-B3LYP's gaps were 1 to 3 eV too wide in semiconductors and main-group oxides, and LC-ωPBE's 4 to 5, reaching 5 and 7 with partly filled d shells. CAM-B3LYP was within about 1 eV in alkali halides and alkaline-earth fluorides. The DFT code gives the levels and the moments. Our own scripts find the band edges, taking levels between the k-mesh's points from a like hybrid of shorter range."}, "notes": ["The DFT code calculated the crystal as relaxed in r²SCAN, with no atom moved, in CAM-B3LYP, which has 19% exact exchange at short range and 65% at long range, with parameters fitted to molecules."], "structure": {"cell": {"a": 6.013, "b": 8.355, "c": 5.876}, "sites": [["Sr", "4c", 0.0491, 0.25, 0.4875], ["Pb", "4a", 0, 0, 0], ["O", "4c", 0.4639, 0.25, 0.597], ["O", "8d", 0.2045, 0.5511, 0.7016]], "relaxed_in": "r²SCAN", "starting_structure": "a measured one from the Crystallography Open Database"}, "values": {"band_gap_by_CAM-B3LYP_in_eV": 3.79}, "notes_on_the_results": {"notes": ["Band gap (CAM-B3LYP): 3.79 eV, direct, at Γ. r²SCAN's own gap is 1.00 eV, and direct."]}, "run_times": {"this_calculation": ["CAM-B3LYP single point (20 atoms, 64 k-points): 2.6 min on 16 vCPUs (Intel Xeon).", "The DFT code, double-range-separated hybrid single point with band energies (20 atoms, 64 k-points, bands at 2 k-points): 2.8 min on 16 vCPUs (Intel Xeon).", "Together these used 86 vCPU-minutes."]}}